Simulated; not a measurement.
{"formula": "Ti4MoAu3", "space_group": "P4/mmm", "property": "Bader charges", "method": {"name": "r²SCAN, with Bader's analysis of the density", "program": "our DFT code", "known_error": "In our tests on over 100 crystals, our DFT code's and VASP's mean charges of an element differed by 0.01 e in the median, and by about 0.3 e at most, in perchlorates, where our DFT code's match a calculation with all the electrons."}, "notes": ["Sites are numbered by element in the order of the structure's list, and are given only where an element's atoms differ by 0.05 e or more.", "A Bader charge is not an oxidation state: in a salt it's usually smaller, and in an alloy it also counts how the atoms share the space.", "Our own script averages the atoms' charges, and gives any maximum of the density on a bond between two like atoms of a non-metal or metalloid to those atoms.", "Electrons between the atoms, as in an electride, count as an atom's unless the density has a maximum there.", "The values leave out spin–orbit coupling.", "The remaining notes are on the crystal's structure and ground state.", "r²SCAN can give a metal moments that are too large, or that the real one lacks, and can choose the wrong order."], "values": {"mean_charges_e": {"Ti": 1.33, "Mo": -1.09, "Au": -1.41}, "charges_of_unlike_sites_e": {"Ti1": 1.26, "Ti2": 1.41}, "mean_basin_volumes_Å3": {"Ti": 10.7, "Mo": 20.3, "Au": 23.8}}, "structure": {"cell": {"a": 3.175, "c": 13.338}, "sites": [["Ti", "2g", 0, 0, 0.1108], ["Ti", "2g", 0, 0, 0.3702], ["Mo", "1c", 0.5, 0.5, 0], ["Au", "1d", 0.5, 0.5, 0.5], ["Au", "2h", 0.5, 0.5, 0.237]], "relaxed_in": "r²SCAN", "starting_structure": "a calculated one from the Alexandria database"}, "ground_state": {"method": "r²SCAN", "program": "our DFT code", "energy_above_hull_meV_per_atom": 53, "magnetic_order": "ferromagnetic"}, "run_times": {"this_property": ["Our DFT code, r²SCAN single point with Bader charges (8 atoms, 676 k-points, spin-polarised): 1.7 min on 4 vCPUs (Intel Xeon)."]}}